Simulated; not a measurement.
{"formula": "LaPd2GeP", "space_group": "I4mm", "property": "relaxed structure and formation energy", "method": {"name": "r²SCAN", "program": "dft", "known_error": "On compounds other than oxides and halides in our tests, it missed measured formation enthalpies by 0.06 eV per atom and volumes by 1.6% on average. Its competing phases and elements may have used any of our builds. Put on one zero, their energies agreed within 0.13 meV per atom in nine of ten, but about one magnetic run in fifty ended in another state."}, "notes": ["A learned potential took the relaxation's first steps, and DFT finished it. No distortion of lower symmetry was looked for, except any that an order of spins or orbitals brings, so the crystal may be unstable against one.", "The hull is built from a list of measured and predicted phases of these elements, in the same method. Most of those were relaxed by a learned potential and then loosely by DFT, which in a few left the potential's cell as it was.", "In our tests the cohesive energies of 22 transition metals missed by 0.4 eV per atom on average, and a compound carries its elements' errors in proportion.", "The states at the Fermi level are averaged over about 0.1 eV.", "Our list of phases has no other structure of this formula, so none was compared."], "values": {"formation_energy_eV_per_atom": -1.001, "energy_above_hull_meV_per_atom": 42, "cohesive_energy_eV_per_atom": 4.88, "band_gap_eV": 0.0, "states_at_fermi_level_per_eV_per_atom": 0.38, "unenhanced_sommerfeld_coefficient_mJ_per_K2_per_mol_of_atoms": 0.9, "density_g_per_cm3": 8.16, "volume_Å3_per_atom": 18.53, "magnetic_order": "none", "dimensions_of_bonding": 3, "is_polar": true, "nearest_neighbours_Å": {"Ge–P": 2.4, "Pd–P": 2.5, "La–P": 3.24}, "neighbours": {"La": "4 P at 3.24 Å, 4 Ge at 3.27 Å and 8 Pd (4 at 3.27 and 4 at 3.36 Å) [1 more P at 3.89 Å]", "Pd": "2 P at 2.50 Å, 2 Ge at 2.54 Å, 4 Pd at 3.03 Å and 4 La (2 at 3.27 and 2 at 3.36 Å)", "Ge": "1 P at 2.40 Å, 4 Pd at 2.54 Å and 4 La at 3.27 Å", "P": "1 Ge at 2.40 Å, 4 Pd at 2.50 Å and 4 La at 3.24 Å"}, "lowest_mixture_of_other_formulas": [{"formula": "Pd2Ge", "space_group": "P-62m", "share_of_atoms": 0.6, "formation_energy_eV_per_atom": -0.522, "structure_is_from": "the Materials Project"}, {"formula": "LaP", "space_group": "Fm-3m", "share_of_atoms": 0.4, "formation_energy_eV_per_atom": -1.823, "structure_is_from": "the Materials Project"}], "energy_above_that_mixture_meV_per_atom": 42}, "structure": {"cell": {"a": 4.279, "c": 10.121}, "sites": [["La", "2a", 0, 0, 0], ["Pd", "4b", 0, 0.5, 0.244], ["Ge", "2a", 0, 0, 0.3784], ["P", "2a", 0, 0, 0.6157]], "relaxed_in": "r²SCAN", "before_relaxation": {"source": "a calculated one from the Open Quantum Materials Database", "space_group": "I4mm", "cell": {"a": 4.292, "c": 10.189}, "sites": [["La", "2a", 0, 0, 0], ["Pd", "4b", 0, 0.5, 0.2435], ["Ge", "2a", 0, 0, 0.3791], ["P", "2a", 0, 0, 0.6163]]}}, "notes_on_the_results": {"notes": ["Through its 4 P, La shares edges with 4 La, and corners with 4 La (La–P–La 138°). That count leaves out Pd and Ge.", "The formation energy is relative to double hcp La, fcc Pd (ferromagnetic in r²SCAN, unlike the real metal; the moments lower that metal by about 10 meV per Pd atom), diamond Ge and black P (measured enthalpies usually start from red P or else from white P, which lies higher).", "No lower state came from starting with parallel spins."]}, "run_times": {"relaxation_and_ground_state": ["The learned potential PET-MAD, first guess at the structure, which DFT may not use (5 atoms): 14 s on 4 vCPUs (AMD EPYC).", "r²SCAN single point, 5 runs (5 atoms): from 6 s (400 k-points, light settings) to 11 s (972 k-points) on 4 vCPUs (AMD EPYC), summing to 45 s.", "r²SCAN relaxation (5 atoms, 400 k-points, 6 steps): 19 s on 4 vCPUs (AMD EPYC).", "r²SCAN single point with band energies (5 atoms, 512 k-points, bands at 199 k-points): 15 s on 4 vCPUs (AMD EPYC).", "Together these used 6.2 vCPU-minutes."]}}